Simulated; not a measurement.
{"formula": "CuH3IO6·H2O", "space_group": "P2_12_12_1", "property": "effective masses", "method": {"name": "r²SCAN+rVV10 without spin–orbit coupling or phonons, as the bare bands' conductivity masses, averaged over each edge's carriers at 300 K", "program": "The DFT code and BoltzTraP2 26.3.1"}, "notes": ["A carrier's mass is the harmonic mean over directions.", "The distance to the next band is the least at one k-point, among the states within 0.1 eV of the edge.", "Spin–orbit coupling on its heavy atoms can change the masses markedly.", "The moments are held in their order, which a real crystal may have lost at 300 K. Another order, even of nearly the same energy, can halve or double a heavy mass.", "Values are capped at 50 mₑ. A heavier mass is only rough, and the interpolation's noise can make it far too light.", "Coordinates of k are in the reciprocal axes of the conventional cell.", "The remaining notes are on the crystal's structure and ground state.", "Without a U, the gap in r²SCAN+rVV10 of a compound with moments on an open d shell can be several times too narrow.", "r²SCAN+rVV10 can choose the wrong magnetic order, or give one to a crystal that really has none."], "caution": "Some of these results are doubtful; see the notes after them.", "structure": {"cell": {"a": 5.268, "b": 6.155, "c": 15.724}, "sites": [["Cu", "4a", 0.1558, 0.1358, 0.0627], ["H", "4a", 0.0216, 0.7174, 0.0866], ["H", "4a", 0.0619, 0.2853, 0.5029], ["H", "4a", 0.0337, 0.0449, 0.6698], ["H", "4a", 0.074, 0.0828, 0.2656], ["H", "4a", 0.1105, 0.429, 0.6649], ["I", "4a", 0.2089, 0.2032, 0.8464], ["O", "4a", 0.0009, 0.451, 0.8817], ["O", "4a", 0.0096, 0.6198, 0.329], ["O", "4a", 0.0767, 0.5342, 0.6179], ["O", "4a", 0.1115, 0.0609, 0.3279], ["O", "4a", 0.1051, 0.2262, 0.7369], ["O", "4a", 0.0813, 0.7954, 0.0362], ["O", "4a", 0.1673, 0.8055, 0.4593]], "relaxed_in": "r²SCAN+rVV10", "starting_structure": "a calculated one from the Materials Project"}, "values": {"electron_mass_mₑ": 9.7, "electron_masses_by_direction_mₑ": {"along a": 4.2, "along c": 15, "along b": "over 50"}, "electron_density_of_states_mass_mₑ": 10, "effective_density_of_conduction_states_at_300_K_per_cm3": 8.1e+20, "conduction_bottom_at": "zone-boundary point k = (0.5, 0.5, 0)", "distance_to_the_next_conduction_band_of_its_spin_eV": 0.0, "hole_mass_mₑ": 36, "hole_masses_by_direction_mₑ": {"along a": 19, "along b": 41, "along c": "over 50"}, "hole_density_of_states_mass_mₑ": 17, "effective_density_of_valence_states_at_300_K_per_cm3": 1.8e+21, "valence_top_at": "Γ", "distance_to_the_next_valence_band_of_its_spin_eV": 0.0}, "ground_state": {"method": "r²SCAN+rVV10", "program": "dft", "energy_above_hull_meV_per_atom": 27, "magnetic_order": "antiferromagnetic"}, "notes_on_the_results": {"notes": ["Electrons, whose edge lies at the zone-boundary point k = (0.5, 0.5, 0): 4.20 mₑ along a, 14.9 along c and 390 along b, with a harmonic mean of 9.75. Their density-of-states mass, with all bands and valleys, is 10.1 mₑ. At the edge's own wavevector, the next band of its spin lies 0.06 eV higher. Among the states within 0.1 eV of the edge, that vertical distance falls to zero.", "Holes, whose edge lies at Γ: 18.6 mₑ along a, 40.9 along b and 180 along c, with a harmonic mean of 35.7. Their density-of-states mass, with all bands and valleys, is 17.2 mₑ. Two bands of one spin meet at the edge, to within 5 meV.", "HSE06 puts the conduction bottom at Γ, so the electrons' masses may differ from these.", "HSE06 puts the valence top at zone-boundary point k = (0.5, 0, 0), so the holes' masses may differ from these.", "The gap of these bands, 1.34 eV, is well under HSE06's, 3.85, but HSE06 can overstate the gaps of such compounds, so either may be the nearer."], "on_the_method": {"known_error": "We have no test on magnets or on bands as narrow as its electrons' and holes', whose masses depend strongly on the functional, and whose real carriers often hop as small polarons."}}, "run_times": {"this_property": ["r²SCAN+rVV10 single point with band energies, 4 runs (56 atoms, 72 k-points, spin-polarised): from 1.9 min (bands at 39 k-points) to 7.6 min (bands at 320 k-points) on 16 vCPUs (AMD EPYC), summing to 21 min.", "BoltzTraP2, band interpolation and Boltzmann transport (56 atoms, 10 bands, 129 irreducible k-points): 3 s on 4 vCPUs (AMD EPYC).", "Together these used 5.6 vCPU-hours."]}}